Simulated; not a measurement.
{"formula": "In2VO5", "space_group": "Pna2_1", "property": "infrared spectrum", "method": {"name": "PBEsol+U (U = 2.4 eV on V), from the harmonic vibrations at Γ and the Born charges", "program": "dft", "known_error": "In our tests of r²SCAN on 200 measured infrared and Raman lines of 41 crystals, half of the frequencies were within 1.6% and nine in ten within 7%, soft ones worst, but no intensity was compared with a measurement; none of those tests was in PBEsol+U."}, "notes": ["By symmetry, the optical modes are 24A2, seen in Raman spectra alone; and 23A1 + 23B1 + 23B2, seen in both Raman and infrared spectra.", "The lines are at their harmonic, transverse frequencies. Stability away from Γ wasn't calculated. Only some are described one by one, mostly the strongest. Intensities are areas, averaged over directions and for a mole of the formula as it's written. A relative one has the largest as 100, and is null where symmetry forbids the line. Brackets give the direction of the field that is absorbed. Only the main shares of the kinetic energy are given. A line with no motion named may still stretch bonds.", "The remaining notes are on the crystal's structure and ground state.", "r²SCAN+U can choose the wrong magnetic order, or give one to a crystal that really has none.", "A U can give moments to a compound with one d electron that really has none, as it does the metal SrVO₃, and VO₂, whose ions really pair.", "With a U, an order of the d orbitals can distort a crystal far more than it really does."], "caution": "The crystal's structure or ground state is in some doubt; see the notes after the results.", "values": {"infrared_active_lines": 69, "strongest_line_cm-1": 654, "its_intensity_km_per_mol": 1871, "total_intensity_km_per_mol": 8847, "highest_polar_longitudinal_frequency_cm-1": 791, "lines": [{"frequency_cm-1": 70, "symmetry": "A2", "relative_intensity": null, "raman_active": true, "kinetic_energy": "In 73%, O 17%"}, {"frequency_cm-1": 185, "symmetry": "B2 (∥ b)", "relative_intensity": 28, "raman_active": true, "kinetic_energy": "O 53%, In 40%"}, {"frequency_cm-1": 330, "symmetry": "B1 (∥ a)", "relative_intensity": 22, "raman_active": true, "kinetic_energy": "O 64%, V 30%"}, {"frequency_cm-1": 336, "symmetry": "A1 (∥ c)", "relative_intensity": 26, "raman_active": true, "kinetic_energy": "O 93%"}, {"frequency_cm-1": 348, "symmetry": "A1 (∥ c)", "relative_intensity": 34, "raman_active": true, "kinetic_energy": "O 89%"}, {"frequency_cm-1": 364, "symmetry": "B2 (∥ b)", "relative_intensity": 28, "raman_active": true, "kinetic_energy": "O 90%"}, {"frequency_cm-1": 453, "symmetry": "B1 (∥ a)", "relative_intensity": 38, "raman_active": true, "kinetic_energy": "O 94%"}, {"frequency_cm-1": 654, "symmetry": "A1 (∥ c)", "relative_intensity": 100, "raman_active": true, "kinetic_energy": "O 82%, V 18%", "motion": "stretches V–O"}, {"frequency_cm-1": 696, "symmetry": "B2 (∥ b)", "relative_intensity": 28, "raman_active": true, "kinetic_energy": "O 91%", "motion": "stretches V–O"}, {"frequency_cm-1": 769, "symmetry": "A2", "relative_intensity": null, "raman_active": true, "kinetic_energy": "O 82%, V 17%", "motion": "stretches V–O"}], "all_absorbing_lines_cm-1": [70, 76, 76, 93, 95, 106, 116, 123, 123, 124, 130, 133, 139, 158, 169, 174, 185, 189, 195, 206, 214, 222, 227, 234, 238, 246, 247, 288, 300, 307, 315, 328, 330, 333, 336, 336, 337, 347, 348, 364, 365, 374, 381, 382, 394, 404, 411, 414, 420, 428, 433, 441, 447, 453, 465, 466, 475, 536, 542, 545, 573, 574, 587, 654, 696, 736, 747, 760, 761], "their_relative_intensities": [0, 0, 0, 0, 0, 0, 0, 2, 0, 0, 0, 0, 0, 1, 0, 1, 28, 19, 6, 0, 0, 0, 0, 1, 0, 0, 0, 3, 2, 1, 18, 5, 22, 0, 26, 1, 19, 15, 34, 28, 5, 14, 6, 5, 0, 1, 6, 3, 0, 2, 0, 4, 0, 38, 0, 3, 6, 2, 0, 3, 0, 5, 1, 100, 28, 5, 2, 0, 0]}, "structure": {"cell": {"a": 7.264, "b": 14.917, "c": 3.458}, "sites": [["In", "4a", 0.1, 0.0836, 0], ["In", "4a", 0.1711, 0.7398, 0.0025], ["V", "4a", 0.1078, 0.423, 0.9766], ["O", "4a", 0.0621, 0.1758, 0.5017], ["O", "4a", 0.0686, 0.4531, 0.4974], ["O", "4a", 0.1269, 0.6499, 0.4985], ["O", "4a", 0.1554, 0.9944, 0.4991], ["O", "4a", 0.2395, 0.3224, 0.0089]], "relaxed_in": "r²SCAN+U (U = 1 eV on V)", "starting_structure": "a measured one from the Crystallography Open Database"}, "ground_state": {"method": "r²SCAN+U", "program": "dft", "energy_above_hull_meV_per_atom": 0, "magnetic_order": "ferromagnetic", "kind_of_order_is_decided_in_this_method": false}, "notes_on_the_results": {"notes": ["Perturbation theory here doesn't take r²SCAN+U with spin, so the crystal was relaxed again in PBEsol+U, with a U of 2.4 eV on V. These results are for that crystal, and the structure that is given is the one from which it began. The new cell is 0.2% smaller, and its gap on the k-mesh is 0.44 eV.", "The Born charges, as means over directions and each element's atoms, are 3.51 for In, 5.24 for V and −2.45 for O.", "The remaining notes are on the crystal's structure and ground state.", "The crystal's relaxation began in space group Pnma with 32 atoms in the primitive cell, and didn't keep that symmetry.", "The magnetic order is undecided, since the lowest states are too close to rank with confidence.", "The gap depends on the order: in r²SCAN+U and on the same k-points, another state, with opposed spins and no net moment, has a gap that is 0.10 eV wider."]}, "run_times": {"this_property": ["PBEsol+U single point, 2 runs (32 atoms, 30 k-points, spin-polarised): 89 to 93 s each on 4 vCPUs (Intel Xeon).", "PBEsol+U single point (32 atoms, 128 k-points, spin-polarised): 38 s on 16 vCPUs (AMD EPYC).", "PBEsol+U search for the lowest filling of the orbitals (32 atoms, 10 k-points, spin-polarised, light settings): 1.9 min on 4 vCPUs (Intel Xeon).", "PBEsol+U relaxation, 2 runs (32 atoms, spin-polarised): 74 s (108 k-points, 2 steps) and 3.3 min (56 k-points, 11 steps) on 16 vCPUs (AMD EPYC).", "PBEsol+U single point with band energies, 2 runs (32 atoms, 108 k-points, spin-polarised): 37 s (bands at 12 k-points) and 1.9 min (bands at 102 k-points) on 16 vCPUs (AMD EPYC).", "PBEsol+U DFPT Γ-point phonons, permittivity and Born charges with their ground state (32 atoms, 72 k-points, 144-point k-mesh for the field's response in a reduced basis, spin-polarised): 36 min on 32 vCPUs (AMD EPYC).", "PBEsol+U DFPT permittivity and Born charges with their ground state (32 atoms, 252 k-points, 1,008-point k-mesh for the field's response in a reduced basis, spin-polarised): 34 min on 32 vCPUs (Intel Xeon).", "Together these used 40 vCPU-hours."]}}